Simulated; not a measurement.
{"formula": "Ba3Bi2O", "space_group": "Pbam", "property": "Bader charges", "method": {"name": "r²SCAN+rVV10, with Bader's analysis of the density", "program": "our DFT code", "known_error": "In our tests on over 100 crystals, our DFT code's and VASP's mean charges of an element differed by 0.01 e in the median, and by about 0.3 e at most, in perchlorates, where our DFT code's match a calculation with all the electrons."}, "notes": ["A Bader charge is not an oxidation state: in a salt it's usually smaller, and in an alloy it also counts how the atoms share the space.", "Our own script averages the atoms' charges, and gives any maximum of the density on a bond between two like atoms of a non-metal or metalloid to those atoms.", "The values leave out spin–orbit coupling.", "The remaining notes are on the crystal's structure and ground state.", "The ground state's band edges weren't searched for again with spin–orbit coupling, so its gap with that may be too wide. The ground state's two gaps alone don't show whether spin–orbit coupling has inverted the bands.", "Without spin–orbit coupling, the gap in r²SCAN+rVV10 of a compound of Pb, Bi or Po can be far wider than the real one, as it is in PbTe and Bi₂Te₃.", "With spin–orbit coupling a gap in r²SCAN+rVV10 is usually too narrow, unless the bands are inverted, so it needn't be nearer the real one than the gap without."], "values": {"mean_charges_e": {"Ba": 1.32, "Bi": -1.26, "O": -1.45}, "mean_basin_volumes_Å3": {"Ba": 29.7, "Bi": 50.5, "O": 19.9}}, "structure": {"cell": {"a": 12.649, "b": 12.973, "c": 5.121}, "sites": [["Ba", "4g", 0.0325, 0.1702, 0], ["Ba", "4g", 0.1795, 0.5179, 0], ["Ba", "4h", 0.2445, 0.7357, 0.5], ["Bi", "4h", 0.0136, 0.3837, 0.5], ["Bi", "4h", 0.1162, 0.974, 0.5], ["O", "4g", 0.2291, 0.1892, 0]], "relaxed_in": "r²SCAN+rVV10", "starting_structure": "a guess, made by putting other elements into another crystal's structure, and relaxing or resizing it with learned potentials"}, "ground_state": {"method": "r²SCAN+rVV10", "program": "our DFT code", "energy_above_hull_meV_per_atom": 28, "magnetic_order": "none"}, "run_times": {"this_property": ["Our DFT code, r²SCAN+rVV10 single point with Bader charges (24 atoms, 60 k-points): 33 s on 16 vCPUs (AMD EPYC)."]}}